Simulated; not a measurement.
{"material": "amorphous SiO₂/largely crystalline HfO₂ with an oxide layer of 50% Mo and 50% Pm", "family": "dipole layers between amorphous silica and largely crystalline hafnia", "design": {"dopant": "Mo", "codopant": "Pm", "share": 50}, "added_cations_1e14_per_cm2": {"Mo": 3.63, "Pm": 3.63}, "method": "Learned potentials made this structure. NEP89 quenched the two films, and PET-MAD relaxed them, and then, with every mass set to 25 u, melted the middle of the stack at 5000 K, held it at 3200 K for 4.5 ps, cooled it to 1400 K in 9 ps and then to 100 K, and relaxed it. r²SCAN in our DFT code at 500 eV (PAW, Γ point, dipole correction) then relaxed it for up to 12 steps, towards 0.12 eV/Å. Atoms tagged 0 stayed where the potentials put them, and those tagged 2 moved as one body. The undoped stacks' and crystalline oxides' values were calculated beforehand in our DFT code, with the same PAW files. A threshold shift is the vacuum step of a blank, which is the same stack with a layer of HfO₂, less this stack's. The learned potential is poor for open 4f shells, so it melted La in place of Pm, and only the DFT relaxation tells the two apart. There Pm is trivalent, with its 4f electrons held in the core, so their levels are left out of the gap.", "check_against_measurements": "This method missed its check: for six elements, differences between mean shifts were 0.32 V off, where 0.25 was allowed and predicting no change gives 0.44. That supports a large change's direction, and not its size. The other quantities are unchecked. No measured shift was compared for Mo. No measured shift was compared for Pm.", "limits": "There is no silicon channel, gate metal or fixed charge, and the layer was put at the interface by hand. The potentials have no explicit long-range electrostatics. PET-MAD's energies favour large dipoles more than r²SCAN's do, so it probably exaggerates differences between layers. The slab's free faces can set its gap. The melt's height is fixed by an assumed volume for each oxide, which the added thickness mostly repeats.", "note": "This is one small glass. Its step scatters from glass to glass by 0.6 to 1.2 V, depending on the layer, so only the mean of many is a prediction. A state's shares are as our DFT code divides it among the atoms, and another division would give other shares.", "caution": "Some of these results are doubtful; see the notes after them.", "zero_of_the_shifts": "The blank only adds HfO₂ to HfO₂, which should shift nothing, yet its vacuum step lies 0.26 ± 0.05 V from that of the stack with no layer, for an unknown cause. So the zero of these shifts is unsure by about that much, and those from the blank were mostly more negative than the measured ones.", "threshold_shift_of_all_cells_V": {"mean": -0.366, "standard_error": 0.074, "cells": 124, "mean_from_the_stack_with_no_layer": -0.095}, "r2SCAN": {"vacuum_step_hafnia_less_silica_eV": -1.77, "slab_gap_eV": 2.474, "highest_filled_state_shares": {"Si": 0.03, "O": 0.96, "Hf": 0.0, "Mo": 0.0, "Pm": 0.01}, "lowest_empty_state_shares": {"Si": 0.0, "O": 0.39, "Hf": 0.01, "Mo": 0.55, "Pm": 0.05}, "threshold_shift_V": -0.322, "largest_force_left_eV_per_angstrom": 0.097, "dopants": {"Mo": {"effective_coordination_number": 3.89, "oxygen_bond_angstrom": 1.771, "share_of_its_oxygens_on_Si": 0.0, "share_of_its_oxygens_on_Hf": 0.38}, "Pm": {"effective_coordination_number": 5.26, "oxygen_bond_angstrom": 2.342, "share_of_its_oxygens_on_Si": 0.09, "share_of_its_oxygens_on_Hf": 0.45}}, "Si_O_Si_bridges": 47, "oxygens_on_one_Si": 2, "O_O_bonds": 0}, "structure_from_the_learned_potentials": {"cell_angstrom": [10.5, 10.5, 30.0], "elements": "Si O Si Si Si O O O O Si O O Si O O O O O Si O O Si O O Si Si O Si O Si O O O O Si O O Si O Si O O O Si Si O Si Si Si O Si O O O Si O O O O O O O O Si O O O O O Si O O O Hf Hf Hf Hf Hf Hf O Hf O Hf O O O O O Hf Hf O O O O Hf O O O Hf O O O O O Hf O O O O Hf Hf Hf Hf O O O O O O O O Hf O Hf O O O Hf O O O O Hf O O O O Hf O Hf O O Hf O O Mo O O O O Mo O O Mo O O Pm O O Pm O O O O Mo Pm O O O Pm", "tags": "11110110001110111110001100100110001001000111100100111100011001000011011112122121111121212221122221111212121121221211221111211221112211222222122211111111111111111111111111", "positions_angstrom": [[9.667, 8.89, 11.68], [8.831, 10.269, 11.91], [6.212, 7.438, 11.743], [2.321, 7.299, 9.365], [8.864, 7.868, 6.284], [10.162, 2.125, 11.796], [1.532, 6.12, 10.162], [5.533, 2.681, 6.622], [7.373, 4.471, 5.982], [2.384, 2.802, 8.837], [3.265, 9.576, 12.604], [9.237, 3.905, 10.234], [4.695, 4.928, 11.604], [10.433, 10.126, 8.512], [4.699, 10.123, 10.426], [8.768, 1.212, 9.728], [9.222, 8.261, 10.214], [3.21, 1.652, 9.607], [8.013, 7.525, 9.397], [9.747, 3.645, 5.333], [7.304, 3.575, 8.426], [9.928, 2.061, 5.713], [5.16, 4.852, 10.059], [0.732, 9.37, 11.736], [4.35, 5.27, 8.742], [6.373, 3.944, 7.132], [2.694, 8.428, 10.421], [0.784, 9.171, 7.5], [3.167, 4.187, 8.622], [1.802, 5.679, 11.702], [0.515, 4.677, 12.027], [6.188, 0.344, 5.603], [8.029, 0.079, 7.448], [1.421, 7.861, 8.186], [0.083, 3.446, 10.968], [2.064, 2.247, 7.374], [4.922, 0.519, 7.956], [5.969, 2.196, 11.795], [10.311, 8.581, 6.363], [8.949, 4.845, 6.114], [3.718, 6.763, 8.821], [3.634, 1.266, 15.353], [9.532, 7.824, 12.83], [8.51, 4.534, 8.961], [4.654, 0.931, 9.5], [1.906, 10.106, 6.817], [2.13, 1.106, 6.241], [8.828, 1.274, 11.358], [5.07, 1.144, 6.455], [5.334, 5.141, 7.473], [4.744, 10.0, 12.046], [5.806, 8.856, 12.447], [5.684, 1.983, 10.199], [8.01, 5.928, 9.534], [7.746, 10.481, 5.842], [3.649, 1.097, 5.657], [9.071, 6.394, 5.609], [5.466, 3.672, 12.306], [1.452, 2.321, 17.319], [9.815, 1.931, 7.342], [0.899, 1.515, 5.242], [5.2, 0.978, 12.6], [9.45, 4.824, 7.671], [9.256, 0.728, 8.281], [8.181, 7.773, 7.769], [7.981, 8.925, 5.403], [3.092, 4.718, 11.844], [7.569, 2.08, 11.982], [8.751, 1.072, 5.125], [2.143, 8.634, 11.918], [6.623, 7.874, 10.192], [1.153, 3.132, 9.824], [1.801, 8.943, 20.979], [7.018, 9.098, 24.445], [5.269, 7.456, 19.489], [8.768, 6.514, 23.346], [5.266, 1.262, 23.344], [3.526, 4.816, 20.742], [5.266, 6.511, 23.348], [8.792, 6.235, 21.127], [7.049, 4.841, 20.708], [8.503, 7.472, 17.356], [8.776, 2.149, 19.565], [2.849, 8.5, 14.994], [1.765, 10.392, 24.815], [8.765, 3.679, 20.974], [0.021, 5.105, 22.867], [5.379, 7.609, 17.303], [0.018, 9.1, 24.446], [1.766, 6.512, 23.351], [0.014, 10.354, 22.862], [1.822, 0.984, 21.186], [1.742, 3.705, 20.999], [3.515, 10.349, 22.86], [0.018, 3.848, 24.448], [7.018, 2.375, 23.056], [1.765, 2.698, 24.872], [5.288, 6.22, 21.184], [8.736, 7.531, 19.472], [6.587, 2.224, 14.962], [1.721, 6.235, 21.191], [8.768, 7.949, 24.873], [8.798, 0.955, 21.207], [5.266, 10.39, 24.817], [6.987, 10.057, 20.747], [0.018, 7.63, 23.056], [0.019, 3.447, 19.164], [9.483, 4.495, 15.954], [8.765, 10.391, 24.821], [3.518, 10.093, 20.737], [8.768, 1.262, 23.346], [3.518, 9.098, 24.444], [0.021, 10.021, 20.751], [1.767, 7.952, 24.875], [5.177, 0.996, 21.156], [6.996, 0.984, 19.332], [7.019, 10.348, 22.86], [3.516, 7.624, 23.059], [3.495, 6.186, 19.283], [8.754, 8.962, 20.978], [3.477, 8.704, 19.097], [5.27, 2.251, 19.47], [0.017, 2.382, 23.053], [1.786, 2.231, 19.558], [1.919, 7.081, 12.574], [7.018, 7.625, 23.057], [8.764, 5.14, 24.818], [1.758, 7.46, 19.534], [5.327, 3.704, 20.884], [0.019, 8.582, 19.248], [5.267, 2.698, 24.87], [3.513, 5.097, 22.864], [0.002, 4.821, 20.765], [2.406, 5.486, 15.333], [7.015, 5.099, 22.862], [3.516, 2.375, 23.057], [5.265, 5.14, 24.82], [3.516, 3.847, 24.448], [8.769, 2.699, 24.874], [1.764, 1.264, 23.342], [8.96, 1.851, 17.404], [5.267, 7.949, 24.871], [7.017, 3.846, 24.446], [1.767, 5.141, 24.827], [0.062, 0.905, 19.265], [0.094, 1.247, 16.71], [7.129, 8.577, 15.177], [7.021, 5.862, 15.558], [7.134, 3.458, 19.047], [5.581, 10.357, 16.573], [6.97, 7.449, 16.419], [5.32, 2.522, 17.327], [6.971, 6.143, 19.182], [1.84, 7.136, 15.491], [7.301, 6.515, 12.44], [10.42, 1.6, 15.073], [7.482, 3.768, 16.652], [3.485, 0.854, 19.084], [4.867, 6.501, 11.945], [8.978, 5.92, 13.676], [3.472, 3.385, 19.226], [7.002, 8.656, 19.248], [5.211, 8.939, 20.945], [0.097, 6.06, 19.121], [5.286, 1.433, 15.88], [3.21, 9.728, 17.005], [0.137, 7.075, 15.122], [1.863, 7.372, 17.296], [0.772, 10.123, 16.778], [0.721, 4.72, 17.173]]}, "structure_after_r2SCAN": {"cell_angstrom": [10.5, 10.5, 30.0], "elements": "Si O Si Si Si O O O O Si O O Si O O O O O Si O O Si O O Si Si O Si O Si O O O O Si O O Si O Si O O O Si Si O Si Si Si O Si O O O Si O O O O O O O O Si O O O O O Si O O O Hf Hf Hf Hf Hf Hf O Hf O Hf O O O O O Hf Hf O O O O Hf O O O Hf O O O O O Hf O O O O Hf Hf Hf Hf O O O O O O O O Hf O Hf O O O Hf O O O O Hf O O O O Hf O Hf O O Hf O O Mo O O O O Mo O O Mo O O Pm O O Pm O O O O Mo Pm O O O Pm", "tags": "11110110001110111110001100100110001001000111100100111100011001000011011112122121111121212221122221111212121121221211221111211221112211222222122211111111111111111111111111", "positions_angstrom": [[9.698, 8.902, 11.667], [8.84, 10.264, 11.894], [6.252, 7.428, 11.764], [2.321, 7.294, 9.36], [8.864, 7.868, 6.284], [10.157, 2.116, 11.792], [1.519, 6.127, 10.157], [5.533, 2.681, 6.622], [7.373, 4.471, 5.982], [2.384, 2.802, 8.837], [3.269, 9.556, 12.611], [9.249, 3.892, 10.218], [4.704, 4.92, 11.602], [10.433, 10.126, 8.512], [4.697, 10.109, 10.423], [8.758, 1.213, 9.721], [9.243, 8.227, 10.227], [3.207, 1.645, 9.605], [8.026, 7.514, 9.4], [9.747, 3.645, 5.333], [7.304, 3.575, 8.426], [9.928, 2.061, 5.713], [5.164, 4.854, 10.058], [0.761, 9.385, 11.677], [4.35, 5.27, 8.742], [6.373, 3.944, 7.132], [2.723, 8.407, 10.422], [0.784, 9.171, 7.5], [3.167, 4.187, 8.622], [1.79, 5.671, 11.69], [0.538, 4.658, 12.022], [6.188, 0.344, 5.603], [8.029, 0.079, 7.448], [1.421, 7.861, 8.186], [0.084, 3.444, 10.974], [2.064, 2.247, 7.374], [4.922, 0.519, 7.956], [5.963, 2.175, 11.79], [10.311, 8.581, 6.363], [8.949, 4.845, 6.114], [3.718, 6.763, 8.821], [3.662, 1.08, 15.41], [9.618, 7.902, 12.877], [8.512, 4.529, 8.96], [4.647, 0.921, 9.499], [1.906, 10.106, 6.817], [2.13, 1.106, 6.241], [8.83, 1.27, 11.347], [5.07, 1.144, 6.455], [5.334, 5.141, 7.473], [4.743, 9.976, 12.038], [5.819, 8.85, 12.459], [5.679, 1.965, 10.199], [7.996, 5.919, 9.528], [7.746, 10.481, 5.842], [3.649, 1.097, 5.657], [9.071, 6.394, 5.609], [5.445, 3.643, 12.301], [1.606, 2.392, 17.197], [9.815, 1.931, 7.342], [0.899, 1.515, 5.242], [5.186, 0.958, 12.606], [9.45, 4.824, 7.671], [9.256, 0.728, 8.281], [8.181, 7.773, 7.769], [7.981, 8.925, 5.403], [3.101, 4.736, 11.834], [7.558, 2.049, 11.978], [8.751, 1.072, 5.125], [2.151, 8.622, 11.904], [6.647, 7.873, 10.213], [1.153, 3.12, 9.826], [1.97, 8.867, 20.892], [7.199, 8.993, 24.334], [5.412, 7.394, 19.463], [8.949, 6.409, 23.235], [5.446, 1.157, 23.233], [3.718, 4.721, 20.635], [5.447, 6.406, 23.236], [8.965, 6.141, 21.006], [7.23, 4.753, 20.562], [8.707, 7.265, 17.307], [8.969, 2.079, 19.428], [3.227, 8.23, 14.97], [1.946, 10.288, 24.704], [8.935, 3.59, 20.855], [0.202, 5.0, 22.756], [5.418, 7.631, 17.3], [0.198, 8.995, 24.335], [1.947, 6.407, 23.24], [0.194, 10.249, 22.751], [2.009, 0.91, 21.06], [1.923, 3.615, 20.874], [3.696, 10.244, 22.749], [0.198, 3.743, 24.337], [7.199, 2.27, 22.945], [1.945, 2.594, 24.76], [5.468, 6.115, 21.1], [8.927, 7.457, 19.4], [6.596, 2.196, 14.783], [1.882, 6.141, 21.086], [8.949, 7.844, 24.762], [8.991, 0.876, 21.076], [5.447, 10.285, 24.705], [7.176, 9.985, 20.632], [0.199, 7.526, 22.945], [0.191, 3.384, 19.051], [9.5, 4.507, 15.811], [8.946, 10.286, 24.709], [3.687, 10.032, 20.627], [8.949, 1.158, 23.234], [3.698, 8.993, 24.333], [0.204, 9.954, 20.636], [1.947, 7.847, 24.763], [5.363, 0.915, 21.041], [7.187, 0.91, 19.21], [7.2, 10.243, 22.749], [3.697, 7.519, 22.947], [3.682, 6.123, 19.223], [8.93, 8.886, 20.888], [3.644, 8.639, 19.043], [5.447, 2.148, 19.343], [0.197, 2.277, 22.942], [1.988, 2.17, 19.425], [1.937, 7.072, 12.571], [7.199, 7.52, 22.946], [8.945, 5.035, 24.706], [1.932, 7.39, 19.452], [5.54, 3.611, 20.745], [0.186, 8.508, 19.159], [5.448, 2.593, 24.759], [3.694, 4.992, 22.753], [0.184, 4.734, 20.648], [2.436, 5.269, 15.416], [7.195, 4.994, 22.751], [3.697, 2.27, 22.946], [5.446, 5.035, 24.709], [3.696, 3.742, 24.336], [8.949, 2.594, 24.762], [1.945, 1.159, 23.231], [9.21, 1.74, 17.27], [5.448, 7.844, 24.76], [7.198, 3.741, 24.334], [1.947, 5.036, 24.716], [0.269, 0.836, 19.133], [0.411, 1.126, 16.645], [7.339, 7.999, 15.12], [6.906, 5.534, 15.943], [7.361, 3.398, 18.85], [5.793, 10.211, 16.286], [7.052, 7.179, 16.595], [5.518, 2.32, 17.214], [7.086, 6.102, 19.064], [2.06, 6.987, 15.468], [7.352, 6.535, 12.48], [10.706, 1.359, 14.997], [7.682, 3.406, 16.471], [3.695, 0.783, 18.96], [4.917, 6.479, 11.973], [8.855, 6.288, 14.011], [3.675, 3.315, 19.119], [7.186, 8.592, 19.126], [5.399, 8.871, 20.876], [0.279, 5.981, 18.999], [5.361, 1.309, 15.726], [3.575, 9.459, 16.891], [0.354, 7.095, 15.13], [2.098, 7.308, 17.249], [1.265, 10.086, 16.816], [0.71, 4.646, 17.063]]}, "notes_on_the_results": {"known_limit": "Where our DFT code holds a lanthanide's 4f shell in the core, it uses pslibrary's PAW files with an added f projector. That projector was set by agreement with VASP, so a repeat in VASP isn't wholly independent. "}, "run_times": ["melt and quench of 2 cells with the learned potential PET-MAD, 64 runs (170 atoms): 2,472 to 7,018 s each on 4 vCPUs (AMD EPYC, Intel Xeon).", "r²SCAN relaxation in our DFT code, 126 runs (170 atoms): 130 to 1,284 s each on 16 vCPUs (AMD EPYC, Intel Xeon).", "HSE06 single point in our DFT code, 4 runs (170 atoms): 498 to 1,972 s each on 16 vCPUs (AMD EPYC, Intel Xeon)."]}